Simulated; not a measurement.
{"formula": "Lu2CuO4", "space_group": "I4/mmm", "property": "a calculation that gave no result", "of": {"calculation": "the vibrations' shifts with pressure"}, "method": {"name": "the vibrations' shifts with pressure, for the crystal as relaxed in r²SCAN", "program": "dft"}, "notes": ["The remaining notes are on the crystal's structure and ground state.", "r²SCAN can choose the wrong magnetic order, or give one to a crystal that really has none."], "caution": "The crystal's structure or ground state is in some doubt; see the notes after the results.", "structure": {"cell": {"a": 3.799, "c": 11.359}, "sites": [["Lu", "4e", 0, 0, 0.3481], ["Cu", "2a", 0, 0, 0], ["O", "4c", 0, 0.5, 0], ["O", "4d", 0, 0.5, 0.25]], "relaxed_in": "r²SCAN", "starting_structure": "a calculated one from the Alexandria database"}, "ground_state": {"method": "r²SCAN", "program": "dft", "energy_above_hull_meV_per_atom": 78, "magnetic_order": "antiferromagnetic"}, "notes_on_the_results": {"notes": ["It stopped with an error.", "The remaining notes are on the crystal's structure and ground state.", "Without a U, the gap in r²SCAN of a compound with moments on an open d shell can be several times too narrow."]}, "run_times": {"this_calculation": ["r²SCAN relaxation in a fixed cell, 6 runs (14 atoms, 256 k-points, spin-polarised): from 14 s (1 step) to 90 s (3 steps) on 16 vCPUs (AMD EPYC), summing to 3.9 min.", "r²SCAN finite-difference Γ-point phonons with their ground state, 2 runs (14 atoms, 128 k-points, spin-polarised): 2.2 to 3.4 min each on 16 vCPUs (Intel Xeon).", "The DFT code, check of an input that wasn't run, unfinished: 1 s on 16 vCPUs (Intel Xeon).", "Together these used 2.5 vCPU-hours."]}}